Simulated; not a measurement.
{"formula": "ScIr2Si4", "space_group": "Pnma", "property": "plasma frequency and Fermi velocity", "method": {"name": "r²SCAN", "program": "The DFT code and BoltzTraP2 26.3.1", "known_error": "In our tests on 28 metals, its plasma frequencies missed the measured ones by 13% in the median and were mostly too high, most of all in the magnets Fe and FeSn, at 1.7 and 2.6 times the measured."}, "notes": ["BoltzTraP2 interpolated the bands from 616 irreducible k-points. The sums over the Fermi surface are at 300 K, without spin–orbit coupling. The plasma frequency is Drude's, unscreened. All electrons are taken to have one mean free path λ, which isn't calculated. Correlations that make electrons heavier are left out."], "values": {"plasma_frequency_eV": 3.22, "rms_fermi_velocity_1e5_m_per_s": 5.44, "resistivity_times_mean_free_path_1e-16_ohm_m2": 27.0, "lowest_plasma_frequency_eV": 1.77, "highest_plasma_frequency_eV": 4.67, "resistivity_times_mean_free_path_along_best_axis_1e-16_ohm_m2": 13.2, "resistivity_times_mean_free_path_along_worst_axis_1e-16_ohm_m2": 79.4}, "structure": {"cell": {"a": 16.116, "b": 3.997, "c": 6.508}, "sites": [["Sc", "4c", 0.141, 0.25, 0.004], ["Ir", "4c", 0.2145, 0.25, 0.5377], ["Ir", "4c", 0.4669, 0.25, 0.7498], ["Si", "4c", 0.065, 0.25, 0.4632], ["Si", "4c", 0.3063, 0.25, 0.2429], ["Si", "4c", 0.3187, 0.25, 0.8231], ["Si", "4c", 0.4635, 0.25, 0.3732]], "relaxed_in": "r²SCAN", "starting_structure": "a calculated one from the Alexandria database"}, "ground_state": {"method": "r²SCAN", "program": "dft", "energy_above_hull_meV_per_atom": 37, "magnetic_order": "none"}, "notes_on_the_results": {"notes": ["The plasma frequency is 4.67 eV along b, 2.48 along c and 1.77 along a, with a root mean square of 3.22. On their own k-mesh, these sums have 0.20 states per eV and atom at the Fermi level.", "The resistivity times λ is 13.2 × 10⁻¹⁶ Ω m² along b, 43.7 along c and 79.4 along a, with a harmonic mean of 27.0."]}, "run_times": {"this_property": ["r²SCAN single point with band energies, 7 runs (28 atoms, 112 k-points): from 17 s (bands at 104 k-points) to 1.9 min (bands at 616 k-points) on 16 vCPUs, summing to 8.0 min.", "BoltzTraP2, band interpolation and Boltzmann transport, 4 runs (28 atoms, 10 bands): from 2 s (42 irreducible k-points) to 4 s (616 irreducible k-points) on 4 vCPUs (Intel Xeon), summing to 11 s.", "Together these used 2.1 vCPU-hours."]}}